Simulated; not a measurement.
{"formula": "Ba3Sc2MoO9", "space_group": "P-3m1", "property": "electric field gradients and quadrupole couplings", "method": {"name": "r²SCAN", "program": "dft", "known_error": "In our tests on 74 crystals, 83 quadrupole couplings of various elements lay typically 10% from the measured ones, and within 25% four times in five, though small ones can be far off."}, "notes": ["The gradients are for atoms at rest. Vzz is the tensor's principal value of largest size. A coupling is the size of eQVzz/h, for the isotope's tabulated quadrupole moment Q (Stone, IAEA, INDC(NDS)-0833, 2021). A site's number counts its element's sites in the structure's order.", "The remaining notes are on the crystal's structure and ground state.", "The gap in r²SCAN is typically 20 to 30% too narrow, by our tests."], "structure": {"cell": {"a": 5.819, "c": 7.14}, "sites": [["Ba", "1a", 0, 0, 0], ["Ba", "2d", "1/3", "2/3", 0.326], ["Sc", "2d", "1/3", "2/3", 0.8433], ["Mo", "1b", 0, 0, 0.5], ["O", "3e", 0.5, 0, 0], ["O", "6i", 0.157, 0.843, 0.6545]], "relaxed_in": "r²SCAN", "starting_structure": "a guess, made by putting other elements into another crystal's structure, and relaxing or resizing it with learned potentials"}, "values": {"sites": {"Ba1": {"Vzz_1e21_V_per_m2": 4.55, "asymmetry": 0.0, "isotope": "137Ba", "quadrupole_coupling_size_MHz": 25.9, "highest_NQR_line_MHz": 13.0}, "Ba2": {"Vzz_1e21_V_per_m2": -1.98, "asymmetry": 0.0, "isotope": "137Ba", "quadrupole_coupling_size_MHz": 11.3, "highest_NQR_line_MHz": 5.65}, "Sc": {"Vzz_1e21_V_per_m2": 0.28, "asymmetry": 0.0, "Vzz_axis": "along c", "isotope": "45Sc", "quadrupole_coupling_size_MHz": 1.5, "highest_NQR_line_MHz": 0.321}, "Mo": {"Vzz_1e21_V_per_m2": 1.04, "asymmetry": 0.0, "isotope": "95Mo", "quadrupole_coupling_size_MHz": 0.554, "highest_NQR_line_MHz": 0.166}, "O1": {"Vzz_1e21_V_per_m2": -1.09, "asymmetry": 0.39, "isotope": "17O", "quadrupole_coupling_size_MHz": 0.676, "highest_NQR_line_MHz": 0.197}, "O2": {"Vzz_1e21_V_per_m2": 1.05, "asymmetry": 0.06, "isotope": "17O", "quadrupole_coupling_size_MHz": 0.65, "highest_NQR_line_MHz": 0.195}}}, "ground_state": {"method": "r²SCAN", "program": "dft", "energy_above_hull_meV_per_atom": 0, "magnetic_order": "none"}, "run_times": {"this_property": ["r²SCAN single point with electric field gradients (15 atoms, 243 k-points): 11 s on 4 vCPUs (AMD EPYC)."]}}